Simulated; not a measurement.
{"formula": "ScZn17Al", "space_group": "R3m", "property": "plasma frequency and Fermi velocity", "method": {"name": "r²SCAN", "program": "The DFT code and BoltzTraP2 26.3.1", "known_error": "In our tests on 28 metals, its plasma frequencies missed the measured ones by 13% in the median and were mostly too high, most of all in the magnets Fe and FeSn, at 1.7 and 2.6 times the measured."}, "notes": ["BoltzTraP2 interpolated the bands from 1572 irreducible k-points. The sums over the Fermi surface are at 300 K, without spin–orbit coupling. The plasma frequency is Drude's, unscreened. All electrons are taken to have one mean free path λ, which isn't calculated. Correlations that make electrons heavier are left out."], "values": {"plasma_frequency_eV": 4.55, "rms_fermi_velocity_1e5_m_per_s": 7.6, "resistivity_times_mean_free_path_1e-16_ohm_m2": 19.5, "lowest_plasma_frequency_eV": 4.51, "highest_plasma_frequency_eV": 4.64, "resistivity_times_mean_free_path_along_best_axis_1e-16_ohm_m2": 19.4, "resistivity_times_mean_free_path_along_worst_axis_1e-16_ohm_m2": 19.7}, "structure": {"cell": {"a": 8.667, "c": 13.217}, "sites": [["Sc", "3a", 0, 0, 0.0001], ["Zn", "3a", 0, 0, 0.2364], ["Zn", "3a", 0, 0, 0.433], ["Zn", "9b", 0.1638, 0.8362, 0.1593], ["Zn", "9b", 0.1662, 0.8338, 0.8316], ["Zn", "9b", 0.1678, 0.8322, 0.5127], ["Zn", "18c", 0.0049, 0.3522, 0.0005], ["Al", "3a", 0, 0, 0.7523]], "relaxed_in": "r²SCAN", "starting_structure": "a calculated one from the Alexandria database"}, "ground_state": {"method": "r²SCAN", "program": "dft", "energy_above_hull_meV_per_atom": 37, "magnetic_order": "none"}, "notes_on_the_results": {"notes": ["The plasma frequency is 4.51 eV in the ab plane and 4.64 along c, with a root mean square of 4.55. On their own k-mesh, these sums have 0.21 states per eV and atom at the Fermi level.", "The resistivity times λ is 19.4 × 10⁻¹⁶ Ω m² in the ab plane and 19.7 along c, with a harmonic mean of 19.5."]}, "run_times": {"this_property": ["r²SCAN single point with band energies, 9 runs (19 atoms, 175 k-points): from 12 s (bands at 44 k-points) to 4.5 min (bands at 1,572 k-points) on 16 vCPUs, summing to 11 min.", "BoltzTraP2, band interpolation and Boltzmann transport, 5 runs (19 atoms): from 5 s (6 bands, 44 irreducible k-points) to 17 s (7 bands, 1,572 irreducible k-points) on 4 vCPUs (Intel Xeon), summing to 44 s.", "Together these used 2.9 vCPU-hours."]}}